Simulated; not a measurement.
{"formula": "AcI2Br", "space_group": "Cmcm", "property": "effective masses", "method": {"name": "r²SCAN+rVV10 without spin–orbit coupling or phonons, as the bare bands' conductivity masses, averaged over each edge's carriers at 300 K", "program": "The DFT code and BoltzTraP2 26.3.1", "known_error": "In our tests against HSE06 with spin–orbit coupling, r²SCAN's mean masses were 8% off for the electrons of 12 semiconductors and 13% off for the holes of nine, which were mostly too light."}, "notes": ["The layers lie in the ac plane.", "A carrier's mass is the harmonic mean over directions.", "The distance to the next band is the least at one k-point, among the states within 0.1 eV of the edge.", "Spin–orbit coupling on its heavy atoms can change the masses markedly.", "Coordinates of k are in the reciprocal axes of the conventional cell.", "The remaining notes are on the crystal's structure and ground state.", "The gap of a halide in r²SCAN+rVV10 is typically 25 to 35% too narrow, by our tests.", "With spin–orbit coupling a gap in r²SCAN+rVV10 is usually too narrow, so it needn't be nearer the real one than the gap without."], "structure": {"cell": {"a": 4.514, "b": 13.754, "c": 10.162}, "sites": [["Ac", "4c", 0, 0.2393, 0.25], ["I", "8f", 0, 0.1373, 0.5629], ["Br", "4c", 0, 0.5892, 0.25]], "relaxed_in": "r²SCAN+rVV10", "starting_structure": "a calculated one from the Alexandria database"}, "values": {"electron_mass_mₑ": 0.96, "electron_masses_by_direction_mₑ": {"along a": 0.86, "along b": 0.87, "along c": 1.3}, "electron_mass_within_layers_mₑ": 1.0, "electron_density_of_states_mass_mₑ": 0.98, "effective_density_of_conduction_states_at_300_K_per_cm3": 2.4e+19, "conduction_bottom_at": "zone-boundary point k = (0, 1, 0)", "distance_to_the_next_conduction_band_eV": 0.21, "hole_mass_mₑ": 0.95, "hole_masses_by_direction_mₑ": {"along c": 0.4, "along a": 2.4, "along b": 4.1}, "hole_mass_within_layers_mₑ": 0.69, "hole_density_of_states_mass_mₑ": 1.4, "effective_density_of_valence_states_at_300_K_per_cm3": 4.3e+19, "valence_top_at": "Γ", "distance_to_the_next_valence_band_eV": 0.09}, "ground_state": {"method": "r²SCAN+rVV10", "program": "dft", "energy_above_hull_meV_per_atom": 24, "magnetic_order": "none"}, "run_times": {"this_property": ["r²SCAN+rVV10 single point with band energies (8 atoms, 45 k-points, bands at 40 k-points): 46 s on 4 vCPUs (Intel Xeon).", "r²SCAN+rVV10 single point with band energies, 5 runs (8 atoms, 45 k-points): from 21 s (bands at 162 k-points) to 42 s (bands at 247 k-points) on 16 vCPUs, summing to 2.8 min.", "BoltzTraP2, band interpolation and Boltzmann transport (8 atoms, 5 bands, 553 irreducible k-points): 12 s on 4 vCPUs (AMD EPYC).", "Together these used 48 vCPU-minutes."]}}